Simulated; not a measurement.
{"formula": "BaCa2Y6O12", "space_group": "P-6", "property": "elastic stiffness", "method": {"name": "r²SCAN, from the stresses under strains of about 1% with the atoms relaxed, at 0 K", "program": "dft", "known_error": "In our tests of r²SCAN on semiconductors and insulators without moments, the bulk modulus was typically 6% from the measured one (167 crystals), and the shear modulus 4%, mostly too high (57)."}, "notes": ["The constants are the independent ones, in Voigt's notation, with x along a and y in the plane of a and b.", "The first three moduli are a polycrystal's, as Hill's means of Reuss's and Voigt's bounds, and they give the sound speeds and the Debye temperature. The hydrostatic bulk modulus is a single crystal's, in the limit of zero pressure. The minimum conductivity is Cahill's estimate of what vibrations alone would carry in the same solid fully disordered, at high temperature, and isn't the crystal's.", "An elastically stable crystal can still have unstable vibrations.", "The remaining notes are on the crystal's structure and ground state.", "The gap in r²SCAN is typically 20 to 30% too narrow, by our tests."], "values": {"bulk_modulus_GPa": 127, "shear_modulus_GPa": 65.5, "young_modulus_GPa": 168, "poisson_ratio": 0.28, "elastically_stable": true, "elastic_constants_GPa": {"C11": 205, "C12": 73.4, "C13": 78.5, "C33": 285, "C44": 56.1}, "density_g_per_cm3": 5.14, "hydrostatic_bulk_modulus_GPa": 125, "bulk_modulus_bounds_GPa": [125, 128], "shear_modulus_bounds_GPa": [64.5, 66.6], "universal_anisotropy_index": 0.18, "bulk_over_shear_modulus": 1.94, "young_moduli_along_x_y_z_GPa": [169, 169, 240], "linear_compressibilities_along_x_y_z_per_TPa": [3.08, 3.08, 1.81], "longitudinal_sound_speed_km_per_s": 6.46, "transverse_sound_speed_km_per_s": 3.57, "mean_sound_speed_km_per_s": 3.98, "debye_temperature_K": 486, "minimum_lattice_thermal_conductivity_W_per_m_K": 1.3}, "structure": {"cell": {"a": 10.207, "c": 3.379}, "sites": [["Ba", "1a", 0, 0, 0], ["Ca", "1c", "1/3", "2/3", 0], ["Ca", "1f", "2/3", "1/3", 0.5], ["Y", "3j", 0.0008, 0.3481, 0], ["Y", "3k", 0.3471, 0.3467, 0.5], ["O", "3j", 0.1125, 0.8051, 0], ["O", "3j", 0.5288, 0.3922, 0], ["O", "3k", 0.1315, 0.5261, 0.5], ["O", "3k", 0.2777, 0.0985, 0.5]], "relaxed_in": "r²SCAN", "starting_structure": "a calculated one from the Materials Project"}, "ground_state": {"method": "r²SCAN", "program": "dft", "energy_above_hull_meV_per_atom": 39, "magnetic_order": "none"}, "run_times": {"this_property": ["r²SCAN relaxation in a fixed cell for the elastic constants, 5 runs (21 atoms, 81 k-points): from 12 s (3 steps) to 37 s (5 steps) on 16 vCPUs (AMD EPYC), summing to 1.9 min."]}}